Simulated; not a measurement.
{"material": "amorphous Sr₀.₇Hf₀.₃O₁.₃ on InGaSb₂", "family": "amorphous insulators on silicon, germanium and other cubic channels", "design": {"channel": "InGaSb2", "host": "Sr", "guest": "Hf", "share": 0.3, "nitrogen": 0}, "what": "one periodic stack of amorphous Sr₀.₇Hf₀.₃O₁.₃ and InGaSb₂(001), with two interfaces", "formula": "Ga24Hf21In24Sr49O103Sb40", "method": "A stack is periodic, with two abrupt interfaces on InGaSb₂(001), and has no native oxide, interlayer, hydrogen or fixed charge. Both of the channel's faces end in Ga and In. The insulator has just enough extra anions to take the electrons of the faces' cut bonds. The channel is an unstrained, ordered cell of eight atoms, and not a random alloy. The insulator was melted and quenched between the faces by the learned potential PET-MAD, with every mass set to 25 u, under restraints that keep the channel whole, its back bonds free of anions, the anions apart and the film unpolarised. Then r²SCAN relaxed it for up to about eight steps at one k-point, with the channel's inner planes held, and lined up the two sides by the potentials at their atoms. The insulator's edges are medians over 6 cells of the glass alone, which PET-MAD quenched and r²SCAN relaxed. They are from PBE0 with 1/ε∞ of exact exchange, in one snapshot of PET-MAD's zero-point and 300 K vibrations. The channel's edges are HSE06's at r²SCAN's lattice, with the valence edge raised as spin–orbit coupling raises r²SCAN's. The code is our DFT code, but for the channel's lattice and spin–orbit shift and the glass's ε∞, which are VASP's.", "check_against_measurements": {"summary": "This method failed its check, against internal photoemission from one group on 12 channels and photoemission from seven groups on silicon. Between channels, a change in the insulator's conduction edge over the channel's valence edge was 0.68 eV off (root mean square), where 0.5 was allowed and predicting no change gives 0.70. A change of insulator was 0.69 eV off for electrons, against 0.64, and 0.87 for holes, against 0.92. Without silica, both were about twice as far off as predicting no change. Against internal photoemission, the conduction edges of insulators other than silica lay 0.5 eV too low on silicon, on average, and 0.5 eV too high on germanium. Barriers for holes were 0.7 eV too high on average, and Al₂O₃'s and HfO₂'s on silicon 0.9 to 2.3 eV too high. Nine of the alloy channels weren't compared, SiGe among them. The channel's gap, which the barrier for electrons subtracts, is unchecked, as are the density, the permittivity and the bonds.", "properties": {}}, "caveats": ["The potential feels no long-range field, and it sets where the ions near the interface end up, and so the interface's dipole. Melting eight pairs again in r²SCAN moved their mean barriers by up to 0.7 eV, and the standard errors leave that out.", "A stack has a gap if r²SCAN gives it over 0.3 eV at its one k-point. The others are averaged in, and the mean is unsound if they are the majority.", "By our own rule, a cell is partly crystallised if its cations' strongest Bragg peak is over half a perfect crystal's. Glassy ones have 0.15 to 0.4 of it, and some lie between.", "The hybrid's gaps of these glasses can miss those of real films by about 2 eV either way. Silica's is 9.9 eV against a measured 8.9 (Afanas'ev and Stesmans, 2000)."], "caution": "Some of these results are doubtful; see the notes after them.", "this_stack": {"electron_barrier_ev": 2.46, "hole_barrier_ev": 2.742, "r2scan_gap_at_one_k_point_ev": 1.063}, "mean_of_all_stacks": {"electron_barrier_ev": 2.58, "hole_barrier_ev": 2.623, "percent_with_a_gap": 90.0}, "partly_crystallised": false, "strongest_bragg_peak_of_the_cations": 0.211, "mean_atom_of_the_channel_faces": {"bonds_to_insulator_anions": 2.062, "bonds_to_insulator_cations": 0.062, "bonds_along_the_face": 0.0, "share_with_under_four_bonds": 0.0}, "largest_force_left_ev_angstrom": 0.078, "quench_ps": 13.8, "structure_from_learned_potential": {"lattice_angstrom": [[12.697, 0.0, 0.0], [0.0, 12.697, 0.0], [0.0, 0.0, 37.497]], "sites_fractional": [["Ga", 0.9892, 0.9851, 0.4288], ["In", 0.271, 0.2824, 0.4028], ["Ga", 0.0032, 0.5524, 0.4279], ["In", 0.2137, 0.7405, 0.427], ["Ga", 0.5269, 0.0503, 0.4323], ["In", 0.7265, 0.2436, 0.4172], ["Ga", 0.4525, 0.4844, 0.4251], ["In", 0.7825, 0.7841, 0.4295], ["Sb", 0.0981, 0.3957, 0.3804], ["Sb", 0.401, 0.1238, 0.3777], ["Sb", 0.1069, 0.8776, 0.3809], ["Sb", 0.3721, 0.6354, 0.3846], ["Sb", 0.5976, 0.3811, 0.3796], ["Sb", 0.8912, 0.1292, 0.3846], ["Sb", 0.6148, 0.8842, 0.3896], ["Sb", 0.877, 0.6398, 0.3808], ["Ga", 0.0016, 0.254, 0.339], ["In", 0.2502, 0.9993, 0.3392], ["Ga", 0.9995, 0.7507, 0.3372], ["In", 0.2495, 0.5036, 0.3393], ["Ga", 0.5049, 0.2527, 0.3352], ["In", 0.7515, 0.0011, 0.3419], ["Ga", 0.5025, 0.7536, 0.3416], ["In", 0.7474, 0.4985, 0.3397], ["Sb", 0.1164, 0.125, 0.2963], ["Sb", 0.3836, 0.375, 0.2963], ["Sb", 0.1164, 0.625, 0.2963], ["Sb", 0.3836, 0.875, 0.2963], ["Sb", 0.6164, 0.125, 0.2963], ["Sb", 0.8836, 0.375, 0.2963], ["Sb", 0.6164, 0.625, 0.2963], ["Sb", 0.8836, 0.875, 0.2963], ["Ga", 0.0, 0.0, 0.254], ["In", 0.25, 0.25, 0.254], ["Ga", 0.0, 0.5, 0.254], ["In", 0.25, 0.75, 0.254], ["Ga", 0.5, 0.0, 0.254], ["In", 0.75, 0.25, 0.254], ["Ga", 0.5, 0.5, 0.254], ["In", 0.75, 0.75, 0.254], ["Sb", 0.1164, 0.375, 0.2116], ["Sb", 0.3836, 0.125, 0.2116], ["Sb", 0.1164, 0.875, 0.2116], ["Sb", 0.3836, 0.625, 0.2116], ["Sb", 0.6164, 0.375, 0.2116], ["Sb", 0.8836, 0.125, 0.2116], ["Sb", 0.6164, 0.875, 0.2116], ["Sb", 0.8836, 0.625, 0.2116], ["Ga", 0.0, 0.25, 0.1693], ["In", 0.25, 0.0, 0.1693], ["Ga", 0.0, 0.75, 0.1693], ["In", 0.25, 0.5, 0.1693], ["Ga", 0.5, 0.25, 0.1693], ["In", 0.75, 0.0, 0.1693], ["Ga", 0.5, 0.75, 0.1693], ["In", 0.75, 0.5, 0.1693], ["Sb", 0.1164, 0.125, 0.127], ["Sb", 0.3836, 0.375, 0.127], ["Sb", 0.1164, 0.625, 0.127], ["Sb", 0.3836, 0.875, 0.127], ["Sb", 0.6164, 0.125, 0.127], ["Sb", 0.8836, 0.375, 0.127], ["Sb", 0.6164, 0.625, 0.127], ["Sb", 0.8836, 0.875, 0.127], ["Ga", 0.003, 0.9954, 0.0831], ["In", 0.2469, 0.2581, 0.0834], ["Ga", 0.0097, 0.4908, 0.0849], ["In", 0.2566, 0.7446, 0.0832], ["Ga", 0.4998, 0.9978, 0.0849], ["In", 0.7594, 0.2435, 0.0829], ["Ga", 0.5003, 0.4967, 0.0836], ["In", 0.7499, 0.7529, 0.0841], ["Sb", 0.1062, 0.3649, 0.0391], ["Sb", 0.3959, 0.134, 0.043], ["Sb", 0.1146, 0.8585, 0.0402], ["Sb", 0.3932, 0.6228, 0.0374], ["Sb", 0.6156, 0.3633, 0.0419], ["Sb", 0.9064, 0.1297, 0.0366], ["Sb", 0.6133, 0.8741, 0.0411], ["Sb", 0.89, 0.6213, 0.0458], ["Ga", 0.0275, 0.1811, 0.9738], ["In", 0.2467, 0.0089, 0.0091], ["Ga", 0.0195, 0.6974, 0.9968], ["In", 0.2271, 0.5115, 0.001], ["Ga", 0.5388, 0.2173, 0.9939], ["In", 0.7403, 0.0203, 0.0029], ["Ga", 0.5447, 0.7128, 0.9944], ["In", 0.7537, 0.4964, 0.0059], ["Hf", 0.4318, 0.8335, 0.7732], ["O", 0.423, 0.9364, 0.8161], ["O", 0.0992, 0.8307, 0.6139], ["Sr", 0.0999, 0.5524, 0.5077], ["O", 0.9395, 0.9125, 0.7095], ["Hf", 0.0377, 0.7665, 0.9061], ["Sr", 0.6824, 0.8821, 0.7942], ["Hf", 0.2711, 0.4142, 0.7485], ["Sr", 0.4827, 0.4673, 0.9625], ["O", 0.399, 0.2624, 0.5074], ["Sr", 0.6124, 0.5764, 0.6443], ["O", 0.7816, 0.5512, 0.6045], ["O", 0.7099, 0.33, 0.8189], ["O", 0.6711, 0.3104, 0.7416], ["Hf", 0.9394, 0.9759, 0.7563], ["Sr", 0.5292, 0.3171, 0.7894], ["Hf", 0.0762, 0.1029, 0.5181], ["O", 0.058, 0.1707, 0.5697], ["O", 0.0793, 0.2868, 0.946], ["O", 0.8746, 0.9132, 0.4473], ["O", 0.2704, 0.9675, 0.6598], ["O", 0.0235, 0.1582, 0.6475], ["O", 0.8686, 0.3497, 0.5829], ["O", 0.7638, 0.9299, 0.9572], ["Sr", 0.2303, 0.9288, 0.8297], ["Sr", 0.7816, 0.0515, 0.4861], ["Hf", 0.2533, 0.8219, 0.6341], ["O", 0.3122, 0.8914, 0.5877], ["O", 0.4135, 0.5306, 0.6671], ["Sr", 0.9518, 0.8268, 0.5053], ["O", 0.7851, 0.7029, 0.4765], ["Hf", 0.4109, 0.2781, 0.6078], ["Sr", 0.5799, 0.6129, 0.7505], ["Sr", 0.7482, 0.7339, 0.945], ["Sr", 0.7034, 0.7527, 0.5327], ["O", 0.6265, 0.9991, 0.6754], ["O", 0.8647, 0.4269, 0.8901], ["O", 0.5102, 0.7433, 0.5226], ["Hf", 0.2515, 0.9757, 0.9236], ["O", 0.5396, 0.952, 0.7564], ["Sr", 0.2735, 0.2575, 0.9504], ["O", 0.7907, 0.9163, 0.5271], ["O", 0.2166, 0.6537, 0.6093], ["Sr", 0.4608, 0.9115, 0.6879], ["O", 0.1314, 0.2758, 0.5103], ["O", 0.8537, 0.8632, 0.6387], ["O", 0.1066, 0.6351, 0.4475], ["O", 0.264, 0.4587, 0.5126], ["O", 0.9915, 0.6157, 0.8982], ["Sr", 0.496, 0.816, 0.8671], ["O", 0.4544, 0.999, 0.4701], ["Hf", 0.9536, 0.2253, 0.6031], ["O", 0.2348, 0.0563, 0.5168], ["Hf", 0.8789, 0.3285, 0.8474], ["Hf", 0.839, 0.6456, 0.7867], ["Sr", 0.4642, 0.5489, 0.5247], ["Sr", 0.3149, 0.6541, 0.7075], ["Sr", 0.969, 0.9455, 0.964], ["O", 0.9626, 0.6325, 0.6335], ["O", 0.3022, 0.1879, 0.5889], ["Sr", 0.7465, 0.1382, 0.8148], ["Sr", 0.0443, 0.3193, 0.6824], ["O", 0.75, 0.6909, 0.6678], ["Hf", 0.059, 0.6893, 0.5862], ["O", 0.0422, 0.3596, 0.6206], ["Sr", 0.8888, 0.9503, 0.58], ["O", 0.0352, 0.5321, 0.5726], ["O", 0.8791, 0.3984, 0.7302], ["Sr", 0.8789, 0.0557, 0.667], ["O", 0.2474, 0.1172, 0.902], ["Sr", 0.6858, 0.3877, 0.5801], ["O", 0.8785, 0.712, 0.8329], ["O", 0.5277, 0.7471, 0.8025], ["Sr", 0.5693, 0.3207, 0.485], ["O", 0.8249, 0.1978, 0.8728], ["Hf", 0.4266, 0.074, 0.7772], ["O", 0.2186, 0.2138, 0.4488], ["Hf", 0.959, 0.8889, 0.8398], ["O", 0.4263, 0.4504, 0.7533], ["Sr", 0.9655, 0.2971, 0.4677], ["Sr", 0.6435, 0.1145, 0.7269], ["O", 0.9241, 0.1237, 0.9432], ["O", 0.8332, 0.1226, 0.6076], ["O", 0.7559, 0.746, 0.7568], ["O", 0.6699, 0.7523, 0.5969], ["O", 0.0479, 0.9659, 0.5432], ["O", 0.3492, 0.9969, 0.7361], ["Sr", 0.7424, 0.854, 0.6966], ["Hf", 0.8081, 0.7177, 0.6174], ["O", 0.8861, 0.4945, 0.8212], ["O", 0.2702, 0.8066, 0.7754], ["O", 0.3029, 0.4449, 0.9583], ["O", 0.0591, 0.0695, 0.751], ["Sr", 0.7734, 0.0059, 0.8967], ["Sr", 0.1763, 0.0505, 0.6049], ["O", 0.8347, 0.4178, 0.9682], ["O", 0.4439, 0.2276, 0.6558], ["O", 0.338, 0.9123, 0.8865], ["Hf", 0.9266, 0.4777, 0.6102], ["O", 0.4513, 0.1972, 0.7428], ["O", 0.1936, 0.5478, 0.7489], ["Sr", 0.4375, 0.0788, 0.8625], ["O", 0.6423, 0.1308, 0.9752], ["Sr", 0.3185, 0.1569, 0.6963], ["Sr", 0.7908, 0.2685, 0.9352], ["Sr", 0.5381, 0.9592, 0.951], ["Sr", 0.0024, 0.4628, 0.9414], ["O", 0.5433, 0.7727, 0.9505], ["O", 0.7893, 0.0244, 0.7585], ["O", 0.6445, 0.3556, 0.6469], ["Sr", 0.6447, 0.1557, 0.6336], ["O", 0.8763, 0.4211, 0.6604], ["O", 0.7429, 0.6389, 0.8917], ["O", 0.0738, 0.0065, 0.4671], ["O", 0.0508, 0.0154, 0.8419], ["Sr", 0.2177, 0.866, 0.5317], ["O", 0.5831, 0.9718, 0.8883], ["Sr", 0.2596, 0.026, 0.4539], ["O", 0.13, 0.8755, 0.93], ["Sr", 0.1694, 0.3558, 0.5707], ["Hf", 0.7523, 0.3573, 0.6869], ["O", 0.6693, 0.4939, 0.7012], ["O", 0.3884, 0.7412, 0.6431], ["Sr", 0.1192, 0.1793, 0.8022], ["O", 0.1916, 0.3442, 0.7849], ["Sr", 0.1866, 0.9271, 0.7234], ["O", 0.9524, 0.4872, 0.4674], ["Hf", 0.7771, 0.3814, 0.7729], ["O", 0.3471, 0.9808, 0.9644], ["O", 0.6301, 0.1388, 0.4484], ["O", 0.8948, 0.2852, 0.7931], ["O", 0.7658, 0.3202, 0.4633], ["O", 0.2342, 0.3304, 0.7057], ["Sr", 0.8544, 0.5745, 0.7021], ["O", 0.279, 0.8231, 0.4685], ["O", 0.3025, 0.1079, 0.808], ["O", 0.6319, 0.4541, 0.5253], ["O", 0.0985, 0.7211, 0.5362], ["Sr", 0.1167, 0.7004, 0.7877], ["O", 0.0899, 0.7898, 0.8552], ["O", 0.0281, 0.2931, 0.8501], ["Sr", 0.025, 0.436, 0.7787], ["Sr", 0.4016, 0.104, 0.5375], ["O", 0.4637, 0.754, 0.727], ["O", 0.5363, 0.2363, 0.5812], ["O", 0.9078, 0.7476, 0.5733], ["Sr", 0.0104, 0.7839, 0.6691], ["O", 0.8183, 0.9588, 0.8338], ["O", 0.9547, 0.7549, 0.9575], ["O", 0.4703, 0.5959, 0.5899], ["O", 0.9341, 0.1442, 0.5003], ["O", 0.9257, 0.8686, 0.8949], ["O", 0.3529, 0.385, 0.4394], ["O", 0.7308, 0.5339, 0.7763], ["O", 0.7662, 0.2005, 0.6838], ["O", 0.1076, 0.6012, 0.977], ["Hf", 0.2716, 0.3204, 0.4868], ["Hf", 0.864, 0.5791, 0.8699], ["Sr", 0.747, 0.5103, 0.476], ["O", 0.9628, 0.6186, 0.7579], ["Sr", 0.4839, 0.7866, 0.5855], ["Sr", 0.4962, 0.3761, 0.6959], ["O", 0.1911, 0.7763, 0.6845], ["O", 0.5378, 0.5091, 0.4622], ["O", 0.6387, 0.6022, 0.9835], ["O", 0.3345, 0.4183, 0.6025], ["Hf", 0.3514, 0.5701, 0.6205], ["O", 0.4741, 0.2816, 0.9568], ["Sr", 0.0477, 0.1559, 0.8914], ["O", 0.5461, 0.1354, 0.8092], ["O", 0.138, 0.0797, 0.9721], ["O", 0.9966, 0.8594, 0.7867], ["Sr", 0.4649, 0.8072, 0.4675]]}, "structure_after_r2scan": {"lattice_angstrom": [[12.697, 0.0, 0.0], [0.0, 12.697, 0.0], [0.0, 0.0, 37.497]], "sites_fractional": [["Ga", 0.9882, 0.9828, 0.4285], ["In", 0.2715, 0.2807, 0.4043], ["Ga", 0.0037, 0.5465, 0.4276], ["In", 0.2109, 0.7383, 0.4273], ["Ga", 0.5265, 0.0427, 0.431], ["In", 0.7255, 0.2401, 0.4171], ["Ga", 0.4539, 0.4817, 0.4247], ["In", 0.7815, 0.7805, 0.4295], ["Sb", 0.1, 0.3926, 0.3803], ["Sb", 0.4, 0.125, 0.3775], ["Sb", 0.1067, 0.876, 0.3808], ["Sb", 0.3718, 0.635, 0.3848], ["Sb", 0.5981, 0.379, 0.3793], ["Sb", 0.8904, 0.1286, 0.384], ["Sb", 0.6158, 0.8803, 0.3888], ["Sb", 0.8787, 0.6395, 0.3809], ["Ga", 0.0012, 0.2532, 0.3387], ["In", 0.2501, 0.999, 0.3395], ["Ga", 0.9996, 0.7504, 0.337], ["In", 0.2494, 0.5041, 0.3392], ["Ga", 0.5043, 0.2523, 0.3348], ["In", 0.751, 0.0001, 0.3418], ["Ga", 0.5014, 0.7524, 0.3415], ["In", 0.748, 0.4992, 0.3401], ["Sb", 0.1164, 0.125, 0.2963], ["Sb", 0.3836, 0.375, 0.2963], ["Sb", 0.1164, 0.625, 0.2963], ["Sb", 0.3836, 0.875, 0.2963], ["Sb", 0.6164, 0.125, 0.2963], ["Sb", 0.8836, 0.375, 0.2963], ["Sb", 0.6164, 0.625, 0.2963], ["Sb", 0.8836, 0.875, 0.2963], ["Ga", 0.0, 0.0, 0.254], ["In", 0.25, 0.25, 0.254], ["Ga", 0.0, 0.5, 0.254], ["In", 0.25, 0.75, 0.254], ["Ga", 0.5, 0.0, 0.254], ["In", 0.75, 0.25, 0.254], ["Ga", 0.5, 0.5, 0.254], ["In", 0.75, 0.75, 0.254], ["Sb", 0.1164, 0.375, 0.2116], ["Sb", 0.3836, 0.125, 0.2116], ["Sb", 0.1164, 0.875, 0.2116], ["Sb", 0.3836, 0.625, 0.2116], ["Sb", 0.6164, 0.375, 0.2116], ["Sb", 0.8836, 0.125, 0.2116], ["Sb", 0.6164, 0.875, 0.2116], ["Sb", 0.8836, 0.625, 0.2116], ["Ga", 0.0, 0.25, 0.1693], ["In", 0.25, 0.0, 0.1693], ["Ga", 0.0, 0.75, 0.1693], ["In", 0.25, 0.5, 0.1693], ["Ga", 0.5, 0.25, 0.1693], ["In", 0.75, 0.0, 0.1693], ["Ga", 0.5, 0.75, 0.1693], ["In", 0.75, 0.5, 0.1693], ["Sb", 0.1164, 0.125, 0.127], ["Sb", 0.3836, 0.375, 0.127], ["Sb", 0.1164, 0.625, 0.127], ["Sb", 0.3836, 0.875, 0.127], ["Sb", 0.6164, 0.125, 0.127], ["Sb", 0.8836, 0.375, 0.127], ["Sb", 0.6164, 0.625, 0.127], ["Sb", 0.8836, 0.875, 0.127], ["Ga", 0.0009, 0.9955, 0.0832], ["In", 0.2454, 0.2594, 0.0838], ["Ga", 0.0073, 0.4924, 0.0852], ["In", 0.2547, 0.7464, 0.0836], ["Ga", 0.4986, 0.998, 0.0853], ["In", 0.7581, 0.2444, 0.0833], ["Ga", 0.4982, 0.4974, 0.0838], ["In", 0.7496, 0.7532, 0.0846], ["Sb", 0.1013, 0.3639, 0.0397], ["Sb", 0.3898, 0.1314, 0.0436], ["Sb", 0.1084, 0.8563, 0.0405], ["Sb", 0.3866, 0.6211, 0.0384], ["Sb", 0.6091, 0.3598, 0.0431], ["Sb", 0.9004, 0.1281, 0.0373], ["Sb", 0.6099, 0.8717, 0.0421], ["Sb", 0.8847, 0.6185, 0.046], ["Ga", 0.0172, 0.1801, 0.9742], ["In", 0.2377, 0.0088, 0.0098], ["Ga", 0.0138, 0.6963, 0.9971], ["In", 0.2214, 0.5109, 0.0009], ["Ga", 0.528, 0.2158, 0.9948], ["In", 0.7316, 0.0202, 0.0035], ["Ga", 0.5384, 0.7109, 0.9965], ["In", 0.7456, 0.494, 0.0069], ["Hf", 0.4175, 0.8299, 0.7736], ["O", 0.407, 0.9308, 0.8174], ["O", 0.0868, 0.8226, 0.614], ["Sr", 0.0978, 0.5468, 0.5077], ["O", 0.9261, 0.9047, 0.7099], ["Hf", 0.0245, 0.7648, 0.9066], ["Sr", 0.672, 0.8717, 0.7942], ["Hf", 0.2554, 0.4074, 0.7497], ["Sr", 0.4767, 0.4654, 0.9631], ["O", 0.3949, 0.255, 0.5081], ["Sr", 0.6045, 0.5618, 0.6436], ["O", 0.77, 0.5439, 0.6028], ["O", 0.6952, 0.325, 0.8188], ["O", 0.6548, 0.3005, 0.7412], ["Hf", 0.9262, 0.9703, 0.7562], ["Sr", 0.5138, 0.3119, 0.7903], ["Hf", 0.07, 0.0963, 0.5183], ["O", 0.048, 0.1617, 0.5704], ["O", 0.0691, 0.2864, 0.9469], ["O", 0.8759, 0.908, 0.4472], ["O", 0.2552, 0.9577, 0.6609], ["O", 0.0107, 0.1508, 0.6478], ["O", 0.8586, 0.3416, 0.5823], ["O", 0.7548, 0.9298, 0.9579], ["Sr", 0.2151, 0.9234, 0.8305], ["Sr", 0.7786, 0.0465, 0.4849], ["Hf", 0.2394, 0.8122, 0.6344], ["O", 0.3015, 0.8848, 0.5891], ["O", 0.4039, 0.523, 0.6683], ["Sr", 0.9419, 0.816, 0.5059], ["O", 0.7814, 0.7, 0.4767], ["Hf", 0.3992, 0.2716, 0.6105], ["Sr", 0.5682, 0.6091, 0.7501], ["Sr", 0.7375, 0.7327, 0.9458], ["Sr", 0.6938, 0.749, 0.5323], ["O", 0.6132, 0.9887, 0.6755], ["O", 0.8494, 0.424, 0.8908], ["O", 0.5011, 0.7346, 0.5235], ["Hf", 0.238, 0.9756, 0.9248], ["O", 0.528, 0.9487, 0.7586], ["Sr", 0.2635, 0.257, 0.951], ["O", 0.7816, 0.9119, 0.5264], ["O", 0.2054, 0.6462, 0.6092], ["Sr", 0.4446, 0.9045, 0.6876], ["O", 0.1291, 0.272, 0.5115], ["O", 0.8427, 0.8553, 0.6381], ["O", 0.1065, 0.6295, 0.4472], ["O", 0.2643, 0.456, 0.5131], ["O", 0.9771, 0.6139, 0.8987], ["Sr", 0.4809, 0.8162, 0.8668], ["O", 0.4545, 0.991, 0.4688], ["Hf", 0.9429, 0.2176, 0.6032], ["O", 0.2294, 0.0505, 0.5186], ["Hf", 0.8602, 0.3259, 0.8477], ["Hf", 0.825, 0.636, 0.7874], ["Sr", 0.4586, 0.5402, 0.5252], ["Sr", 0.3025, 0.6456, 0.7086], ["Sr", 0.9567, 0.9439, 0.9642], ["O", 0.9516, 0.6247, 0.6324], ["O", 0.29, 0.1837, 0.5912], ["Sr", 0.7296, 0.1313, 0.8153], ["Sr", 0.0288, 0.3123, 0.6831], ["O", 0.7396, 0.681, 0.6668], ["Hf", 0.0484, 0.6807, 0.5861], ["O", 0.0296, 0.3526, 0.6212], ["Sr", 0.8796, 0.9445, 0.5793], ["O", 0.0248, 0.5241, 0.572], ["O", 0.865, 0.3877, 0.7297], ["Sr", 0.8666, 0.0473, 0.6668], ["O", 0.2352, 0.1163, 0.9028], ["Sr", 0.6754, 0.3753, 0.5797], ["O", 0.862, 0.7092, 0.8329], ["O", 0.5145, 0.743, 0.8025], ["Sr", 0.5628, 0.3145, 0.483], ["O", 0.809, 0.1949, 0.8735], ["Hf", 0.4125, 0.0683, 0.7785], ["O", 0.217, 0.2123, 0.4498], ["Hf", 0.9439, 0.8845, 0.8402], ["O", 0.4101, 0.4437, 0.7542], ["Sr", 0.9613, 0.2931, 0.4688], ["Sr", 0.629, 0.1043, 0.7269], ["O", 0.9135, 0.1235, 0.9439], ["O", 0.8217, 0.1158, 0.6075], ["O", 0.7415, 0.7347, 0.7563], ["O", 0.6602, 0.7492, 0.596], ["O", 0.039, 0.958, 0.5417], ["O", 0.3365, 0.9861, 0.7378], ["Sr", 0.7296, 0.844, 0.6957], ["Hf", 0.7968, 0.7106, 0.6163], ["O", 0.8705, 0.4927, 0.822], ["O", 0.2563, 0.7988, 0.7763], ["O", 0.2967, 0.4436, 0.9585], ["O", 0.0459, 0.0635, 0.7507], ["Sr", 0.7595, 0.0036, 0.8971], ["Sr", 0.1671, 0.0425, 0.606], ["O", 0.8261, 0.4149, 0.9691], ["O", 0.4287, 0.2193, 0.6583], ["O", 0.3232, 0.9107, 0.8878], ["Hf", 0.9149, 0.4702, 0.6096], ["O", 0.4356, 0.1904, 0.7439], ["O", 0.1786, 0.5406, 0.7496], ["Sr", 0.4204, 0.0768, 0.8635], ["O", 0.6317, 0.129, 0.9765], ["Sr", 0.3009, 0.1498, 0.6984], ["Sr", 0.7781, 0.2674, 0.9358], ["Sr", 0.527, 0.9581, 0.952], ["Sr", 0.9912, 0.4623, 0.9418], ["O", 0.5358, 0.7721, 0.953], ["O", 0.7762, 0.0178, 0.7591], ["O", 0.6315, 0.3461, 0.6463], ["Sr", 0.6332, 0.1441, 0.6337], ["O", 0.8613, 0.4147, 0.6598], ["O", 0.7292, 0.636, 0.8929], ["O", 0.0722, 0.013, 0.466], ["O", 0.0347, 0.0121, 0.8428], ["Sr", 0.2094, 0.8598, 0.5322], ["O", 0.569, 0.9701, 0.8892], ["Sr", 0.2604, 0.0248, 0.4557], ["O", 0.1162, 0.8758, 0.93], ["Sr", 0.1602, 0.3496, 0.5724], ["Hf", 0.7393, 0.3478, 0.6863], ["O", 0.6579, 0.4842, 0.7012], ["O", 0.3752, 0.7319, 0.6437], ["Sr", 0.1045, 0.1729, 0.8026], ["O", 0.1784, 0.3393, 0.787], ["Sr", 0.1731, 0.9166, 0.7242], ["O", 0.9502, 0.4833, 0.467], ["Hf", 0.7613, 0.3717, 0.7718], ["O", 0.3361, 0.9799, 0.965], ["O", 0.6287, 0.1331, 0.4468], ["O", 0.8791, 0.2792, 0.7934], ["O", 0.7626, 0.3166, 0.4632], ["O", 0.2157, 0.3222, 0.7076], ["Sr", 0.8402, 0.5659, 0.7031], ["O", 0.2739, 0.8208, 0.4691], ["O", 0.2869, 0.1024, 0.8088], ["O", 0.6244, 0.4418, 0.5248], ["O", 0.0903, 0.7139, 0.5364], ["Sr", 0.1025, 0.6938, 0.7888], ["O", 0.0755, 0.7853, 0.8555], ["O", 0.0102, 0.292, 0.8498], ["Sr", 0.0103, 0.4279, 0.7805], ["Sr", 0.3953, 0.1013, 0.5412], ["O", 0.4494, 0.7508, 0.7275], ["O", 0.5211, 0.223, 0.583], ["O", 0.8963, 0.7406, 0.5722], ["Sr", 0.9968, 0.7752, 0.669], ["O", 0.8032, 0.9537, 0.8347], ["O", 0.9448, 0.7525, 0.9586], ["O", 0.462, 0.586, 0.5913], ["O", 0.928, 0.1409, 0.5013], ["O", 0.9112, 0.8642, 0.8955], ["O", 0.3555, 0.382, 0.4403], ["O", 0.7178, 0.5245, 0.7751], ["O", 0.7528, 0.191, 0.6837], ["O", 0.1008, 0.5994, 0.9771], ["Hf", 0.2691, 0.3168, 0.4882], ["Hf", 0.8494, 0.5767, 0.8707], ["Sr", 0.7433, 0.5055, 0.4774], ["O", 0.9491, 0.6103, 0.7588], ["Sr", 0.4729, 0.777, 0.5861], ["Sr", 0.4842, 0.3675, 0.6979], ["O", 0.1779, 0.7659, 0.6847], ["O", 0.5369, 0.5086, 0.462], ["O", 0.6298, 0.5994, 0.9849], ["O", 0.3234, 0.4115, 0.6049], ["Hf", 0.342, 0.5643, 0.622], ["O", 0.4651, 0.2799, 0.9576], ["Sr", 0.0344, 0.1565, 0.8913], ["O", 0.5289, 0.1326, 0.8109], ["O", 0.1281, 0.0794, 0.9731], ["O", 0.9832, 0.8556, 0.7872], ["Sr", 0.4591, 0.7999, 0.4679]]}, "definitions": "The barrier for holes is the channel's valence edge less the insulator's, and that for electrons is the insulator's conduction edge less the channel's. By our own rule, the glass's valence edge passes over one filled level for every 20 anions, which in oxides usually puts it 0.2 to 0.7 eV under the highest, and with nitrogen can put it further. Its conduction edge passes over up to as many empty levels that are spread over fewer than ten atoms.", "notes_on_the_results": {"caveats": ["The channel has next to no gap in this calculation, and any that the real one has would lower the barrier for electrons."]}, "run_times": ["r²SCAN and HSE06 on the channel's crystal in our DFT code (8 atoms): 296 s on 16 vCPUs (Intel Xeon).", "melt, quench and vibrations of the glass with PET-MAD, 6 runs (99 atoms): 1,727 to 2,499 s each on 4 vCPUs (AMD EPYC).", "r²SCAN relaxation of the glass in our DFT code, 6 runs (99 atoms): 224 to 1,028 s each on 16 vCPUs (AMD EPYC, Intel Xeon).", "levels of the glass in our DFT code, once with HSE06 and twice with dielectric-dependent PBE0, 6 runs (99 atoms): 492 to 1,170 s each on 16 vCPUs (AMD EPYC, Intel Xeon).", "melt and quench of the insulator on the channel with PET-MAD, 10 runs (261 atoms): 684 to 2,355 s each on 16 vCPUs (AMD EPYC, Intel Xeon).", "r²SCAN relaxation of the stack in our DFT code, 10 runs (261 atoms): 625 to 1,396 s each on 16 vCPUs (AMD EPYC, Intel Xeon)."]}